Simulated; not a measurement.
{"formula": "Ba3Pt2Bi4", "space_group": "C2/m", "property": "plasma frequency and Fermi velocity", "method": {"name": "r²SCAN+rVV10", "program": "The DFT code and BoltzTraP2 26.3.1", "known_error": "In our tests on 28 metals, its plasma frequencies missed the measured ones by 13% in the median and were mostly too high, most of all in the magnets Fe and FeSn, at 1.7 and 2.6 times the measured."}, "notes": ["BoltzTraP2 interpolated the bands from 4095 irreducible k-points. The sums over the Fermi surface are at 300 K, without spin–orbit coupling. The plasma frequency is Drude's, unscreened. All electrons are taken to have one mean free path λ, which isn't calculated. Correlations that make electrons heavier are left out."], "caution": "The crystal's structure or ground state is in some doubt; see the notes after the results.", "structure": {"cell": {"a": 12.755, "b": 4.901, "c": 9.688, "beta": 98.42}, "sites": [["Ba", "2a", 0, 0, 0], ["Ba", "4i", 0.3335, 0, 0.3443], ["Pt", "4i", 0.3777, 0, 0.6913], ["Bi", "4i", 0.0479, 0, 0.3607], ["Bi", "4i", 0.3001, 0, 0.9361]], "relaxed_in": "r²SCAN+rVV10", "starting_structure": "a calculated one from the Alexandria database"}, "values": {"plasma_frequency_eV": 1.5, "rms_fermi_velocity_1e5_m_per_s": 3.39, "resistivity_times_mean_free_path_1e-16_ohm_m2": 81.5, "lowest_plasma_frequency_eV": 0.93, "highest_plasma_frequency_eV": 1.76, "resistivity_times_mean_free_path_along_best_axis_1e-16_ohm_m2": 61.6, "resistivity_times_mean_free_path_along_worst_axis_1e-16_ohm_m2": 159}, "ground_state": {"method": "r²SCAN+rVV10", "program": "dft", "energy_above_hull_meV_per_atom": 39, "magnetic_order": "none"}, "notes_on_the_results": {"notes": ["The plasma frequency is 1.76 eV at 11° from [10−1], 1.67 along b and 0.93 at 5° from [101], with a root mean square of 1.50. On their own k-mesh, these sums have 0.25 states per eV and atom at the Fermi level.", "The resistivity times λ is 61.6 × 10⁻¹⁶ Ω m² at 13° from [10−1], 69.9 along b and 159 at 2° from [101], with a harmonic mean of 81.5.", "The remaining notes are on the crystal's structure and ground state.", "Started from a learned potential's guess instead, DFT relaxes the crystal into another form, with space group C2/m and 33.39 Å³ per atom, which is 15 meV per atom lower.", "Another structure of this formula, one from Alexandria in space group C2/m too but with its atoms arranged differently, lies 15 meV per atom below the crystal."]}, "run_times": {"this_property": ["r²SCAN+rVV10 single point with band energies, 11 runs (9 atoms, 162 k-points): from 11 s (bands at 69 k-points) to 53 s (bands at 1,365 k-points) on 16 vCPUs (AMD EPYC), summing to 5.5 min.", "BoltzTraP2, band interpolation and Boltzmann transport, 4 runs (9 atoms, 3 bands): from 2 s (69 irreducible k-points) to 9 s (1,543 irreducible k-points) on 4 vCPUs (AMD EPYC), summing to 16 s.", "BoltzTraP2, band interpolation and Boltzmann transport (9 atoms, 3 bands, 4,095 irreducible k-points): 33 s on 32 vCPUs (AMD EPYC).", "Together these used 1.8 vCPU-hours."]}}